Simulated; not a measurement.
{"material": "amorphous Si₈₂P₁₈ oxide", "nominal_atomic_percent": {"O": 67.64, "P": 5.83, "Si": 26.54}, "how_its_cells_were_made": "The learned potential PET-MAD-S 1.6 cooled 6 melts of about 102 atoms (starting temperature 4400 to 4500 K) at 98 to 99 K/ps, with its pressure corrected to DFT's, to 45% of their starting temperature, and then to 300 K in a few ps. VASP, in r²SCAN+rVV10 without spin, then relaxed each glass's atoms and volume at 0 K. Springs kept the hot anions from pairing. So fast a quench leaves more disorder than a real glass has, and the composition may really crystallise or unmix.", "cell": "Number 1 of 6. One cell's values scatter about the glass's.", "atoms_in_the_cell": {"O": 69, "P": 6, "Si": 27}, "structure": {"method": "A learned potential's quench, last relaxed in r²SCAN+rVV10 by our DFT code.", "cubic_cell_side_angstrom": 11.182, "positions_angstrom": {"O": [[4.69, 8.23, 4.8], [9.45, 0.27, 2.83], [0.7, 11.09, 10.01], [9.84, 8.86, 2.45], [4.9, 5.57, 4.87], [2.41, 6.03, 0.72], [6.64, 8.07, 8.87], [6.82, 9.38, 6.66], [7.88, 5.47, 6.94], [9.56, 11.18, 0.3], [4.21, 10.66, 5.89], [2.64, 11.04, 8.09], [8.42, 9.7, 4.5], [9.73, 9.3, 9.15], [7.3, 1.52, 3.81], [0.8, 8.0, 8.87], [8.15, 6.05, 4.38], [1.26, 4.12, 5.65], [8.38, 3.79, 3.26], [10.53, 7.96, 11.16], [0.41, 7.72, 4.49], [8.92, 7.81, 6.24], [1.3, 6.53, 6.88], [9.48, 0.93, 8.91], [1.77, 2.11, 9.2], [0.59, 9.96, 1.14], [0.15, 5.37, 10.75], [3.29, 0.43, 10.57], [4.76, 1.34, 7.63], [4.64, 6.73, 2.52], [3.95, 2.95, 10.36], [0.98, 9.01, 6.61], [7.28, 3.49, 5.4], [3.07, 8.11, 7.71], [8.31, 5.54, 10.96], [4.98, 10.34, 3.35], [6.01, 3.71, 7.66], [9.21, 10.39, 6.9], [3.43, 3.62, 7.82], [0.11, 4.55, 8.07], [0.51, 1.36, 1.04], [10.26, 5.53, 5.85], [6.01, 6.52, 0.34], [9.71, 3.58, 9.75], [7.4, 2.31, 9.86], [7.26, 5.64, 2.15], [1.43, 3.7, 0.76], [3.18, 4.03, 3.69], [0.85, 5.24, 3.36], [2.67, 6.79, 4.09], [2.22, 4.73, 9.77], [2.44, 9.59, 4.37], [4.57, 2.97, 5.58], [6.41, 4.01, 0.48], [8.52, 2.94, 7.56], [0.97, 7.58, 2.04], [11.05, 10.22, 4.48], [5.08, 10.03, 8.32], [5.55, 1.52, 0.49], [6.69, 8.3, 2.51], [3.1, 1.89, 1.54], [7.16, 10.73, 1.63], [9.78, 5.76, 2.41], [9.87, 6.5, 9.02], [5.04, 9.05, 1.02], [7.42, 10.51, 8.81], [1.13, 2.67, 3.24], [8.05, 1.96, 1.15], [5.84, 3.57, 3.41]], "P": [[6.48, 9.36, 8.23], [8.54, 5.37, 3.03], [1.64, 7.92, 7.55], [1.62, 5.05, 0.01], [7.09, 5.42, 0.56], [7.19, 2.96, 3.96]], "Si": [[2.09, 0.53, 9.46], [10.47, 7.93, 9.56], [0.02, 0.02, 0.31], [8.34, 9.31, 6.05], [4.14, 11.03, 7.45], [5.57, 7.57, 1.53], [1.21, 6.8, 3.41], [4.26, 6.85, 4.09], [4.07, 9.72, 4.59], [7.42, 3.93, 6.95], [1.59, 4.01, 4.05], [6.85, 2.44, 0.18], [0.45, 5.17, 6.62], [10.45, 5.0, 9.41], [8.52, 0.44, 1.52], [4.61, 4.05, 4.4], [4.7, 2.88, 7.18], [6.0, 9.77, 2.19], [8.81, 2.42, 9.06], [9.03, 10.61, 8.5], [11.04, 8.53, 1.39], [8.83, 6.25, 5.89], [2.83, 3.34, 9.27], [0.98, 9.16, 4.97], [9.71, 10.04, 3.57], [3.98, 1.67, 0.18], [1.55, 2.38, 1.7]]}}, "density": {"method": "The volume that VASP's r²SCAN+rVV10 gave after the learned potential's quench.", "known_error": "It was 4% from the measured density (root mean square) in 45 oxide glasses and dense films.", "g_per_cm3": 2.43}, "thermal_conductivity": {"method": "Calculated by the harmonic theory of Allen and Feldman, in r²SCAN+rVV10 without spin, by our plane-wave PAW DFT code. That relaxed the cell's atoms again at its volume, to 0.003 eV/Å, and found its force constants by perturbation theory, at 500 eV and Γ. They were interpolated to 4×4×4 wavevectors, with the long-ranged forces of the Born charges. A mode's diffusivity sums its couplings to the others by the heat flux, and we gave that sum's delta function a Gaussian's standard deviation of 1.5 meV, which is four spacings of the lower half of the modes. The modes have Bose–Einstein statistics, and the structure is frozen at every temperature. Anharmonicity, the long free paths of sound waves, any electrons' heat and a film's interfaces are left out.", "known_error": "It usually reads low, and it failed its check on films. For about 55 bulk oxide glasses at room temperature, it gave a median 0.8 of the measured value, and 0.65 to 1.1 for eight in ten. About a quarter of those were measured as diffusivities, which we multiplied by our own heat capacities. For 19 oxide and nitride films the median was 0.8 too, but that range was 0.5 to 1.6, and it predicted the changes between one laboratory's films no better than assuming none. In–Zn and In–Ga–Zn oxides read 0.45 to 0.75, and no oxide of Hf or Zr could be checked. Other temperatures are nearly unchecked, and the cold values can be much lower still, as Si₃N₄'s was at 100 K.", "at_300_k_w_per_m_k": 0.799, "along_x_y_and_z_at_300_k_w_per_m_k": [0.778, 0.827, 0.792], "by_temperature_w_per_m_k": {"100 K": 0.37, "150 K": 0.529, "200 K": 0.645, "250 K": 0.732, "300 K": 0.799, "400 K": 0.894, "500 K": 0.955, "600 K": 0.996}}, "dielectric_response": {"method": "Perturbation theory in r²SCAN+rVV10 by our DFT code, on a shifted 2×2×2 mesh, with the ions' part from the harmonic modes at Γ. One soft mode can dominate that part in a cell.", "known_error": "These weren't themselves checked against measurements. In 356 oxide cells both constants were a median 2% above those of a method in VASP, whose static constant erred by about 25% against measured oxides. That one was 1.6 to 1.8 times too high for five of nine films with much La or Zr, and only 0.4 to 0.6 of the four highest measured constants, those of Nb₂O₅, SrTa₂O₆, LaLuO₃ and a bismuth borate.", "electronic_dielectric_constant": 2.27, "static_dielectric_constant": 4.17, "mean_born_charges_e": {"O": -1.57, "P": 3.36, "Si": 3.26}}, "run_times": ["r²SCAN+rVV10 relaxation, perturbation theory with a field and Allen–Feldman sums in our DFT code (102 atoms): 429 s on 16 vCPUs (AMD EPYC)."]}